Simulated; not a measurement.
{"formula": "CaCO3·6H2O", "space_group": "C2/c", "property": "band gap", "method": {"name": "HSE06, without phonons or spin–orbit coupling, but for the values that name the coupling", "program": "dft", "known_error": "In our tests on crystals of molecules or rare-gas atoms, HSE06's gap was 2 to 4.6 eV narrower than our G₀W₀'s and 3.8 narrower than one measured band gap, though 0.3 above one edge of absorption."}, "notes": ["Coordinates of k are in the reciprocal axes of the conventional cell."], "values": {"band_gap_eV": 7.0, "gap_type": "direct", "valence_top_at": "Γ", "conduction_bottom_at": "Γ", "least_direct_gap_eV": 7.0, "band_gap_with_spin_orbit_eV": 7.0}, "structure": {"cell": {"a": 8.599, "b": 8.222, "c": 10.83, "beta": 110.64}, "sites": [["Ca", "4e", 0, 0.1496, 0.25], ["H", "8f", 0.0779, 0.1902, 0.0012], ["H", "8f", 0.1257, 0.3974, 0.6497], ["H", "8f", 0.1289, 0.4941, 0.334], ["H", "8f", 0.1567, 0.3394, 0.0945], ["H", "8f", 0.1857, 0.4075, 0.5266], ["H", "8f", 0.2149, 0.1155, 0.6419], ["C", "4e", 0, 0.8064, 0.25], ["O", "4e", 0, 0.6503, 0.25], ["O", "8f", 0.0242, 0.1135, 0.6561], ["O", "8f", 0.1242, 0.2252, 0.0939], ["O", "8f", 0.1729, 0.3852, 0.3636], ["O", "8f", 0.2097, 0.4444, 0.618]], "relaxed_in": "r²SCAN+rVV10", "starting_structure": "a measured one from the Crystallography Open Database"}, "ground_state": {"method": "r²SCAN+rVV10", "program": "dft", "energy_above_hull_meV_per_atom": 0, "band_gap_eV": 5.63, "magnetic_order": "none"}, "notes_on_the_results": {"notes": ["The valence bands are as high at the zone-boundary point k = (0, 1, 0), to within 0.01 eV.", "Spin–orbit coupling doesn't change the gap in r²SCAN on this structure, and so is taken not to change HSE06's.", "The remaining notes are on the crystal's structure and ground state.", "Its volume ends 5% smaller than in the measured structure from which it began. The calculation leaves out thermal and zero-point expansion."]}, "run_times": {"this_property": ["HSE06 single point with band energies (46 atoms, 18 k-points, bands at 4 k-points): 17 s on 16 vCPUs (AMD EPYC).", "r²SCAN single point, 2 runs (46 atoms): 8 s (30 k-points) and 1.9 min (120 k-points) on 4 vCPUs.", "r²SCAN single point with band energies, 2 runs (46 atoms, 30 k-points): 16 s (bands at 10 k-points) and 34 s (bands at 72 k-points) on 4 vCPUs.", "r²SCAN+SOC single point with band energies (46 atoms, 30 k-points, with a search for the band edges over many further k-points): 20 s on 16 vCPUs (AMD EPYC).", "Together these used 21 vCPU-minutes.", "Of these, the runs added for a study of the band edges with spin–orbit coupling (methods run: r²SCAN, r²SCAN+SOC) used 17 vCPU-minutes.", "A calculation may also rest on runs that weren't added for it."]}}